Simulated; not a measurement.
{"formula": "MgFe2O4", "space_group": "Imma", "property": "relaxed structure and ground state", "method": {"name": "revPBE", "program": "dft", "in_general": "The crystal is relaxed with density functional theory in a plane-wave PAW code, using revPBE, a GGA functional, with spin. DFT starts from a learned potential's guess (PET-MAD or PET-OMat) where that lies near the starting structure, and from the starting structure too where the guess goes far. A few collinear magnetic orders are tried wherever a moment survives, and the relaxation keeps the starting symmetry unless such an order lowers it. All this is at 0 K, for perfectly ordered crystals, without zero-point energy, spin–orbit coupling, a Hubbard U or long-range dispersion forces.", "caveats": ["The ground state's runs didn't search the filling of the open d or f shell, so a state of lower energy, perhaps with a gap, may have been missed.", "The real crystal is a cubic spinel that is mostly inverse, with Mg and Fe mixed on the octahedral sites. This is an ordered model of the wholly inverse one, in Imma, whose a and b axes lie at 45° to the cube's."]}, "values": {"volume_Å3_per_atom": 10.84, "density_g_per_cm3": 4.38, "formation_energy_eV_per_atom": -1.585, "band_gap_eV": 0.0, "magnetic_order": "ferrimagnetic", "net_spin_moment_μB_per_formula_unit": 0.01, "largest_atomic_spin_moment_μB": 3.55}, "structure": {"cell": {"a": 5.971, "b": 6.036, "c": 8.424}, "sites": [["Mg", "4a", 0, 0, 0], ["Fe", "4c", 0.25, 0.25, 0.25], ["Fe", "4e", 0, 0.25, 0.6203], ["O", "8h", 0, 0.0107, 0.2512], ["O", "8i", 0.2422, 0.25, 0.0143]], "relaxed_in": "revPBE", "starting_structure": "a guess, made by putting its elements into the structure of NiFe2O4 from the Materials Project", "before_relaxation": {"space_group": "Imma", "cell": {"a": 5.936, "b": 5.939, "c": 8.341}, "sites": [["Mg", "4a", 0, 0, 0], ["Fe", "4c", 0.25, 0.25, 0.25], ["Fe", "4e", 0, 0.25, 0.6225], ["O", "8h", 0, 0.0135, 0.2477], ["O", "8i", 0.2404, 0.25, 0.0084]]}}, "notes_on_the_results": {"notes": ["Relaxed MgFe₂O₄: space group Imma, 14 atoms in the primitive cell, 10.84 Å³ per atom, 4.38 g/cm³", "Neighbours: Mg has 6 O (4 at 2.09 and 2 at 2.12 Å) [MgO₆ octahedron, angles 85 to 95°]. Fe1 has 6 O (2 at 1.99 and 4 at 2.08 Å) [FeO₆ octahedron]. Fe2 has 4 O at 1.91 Å [FeO₄ tetrahedron]. O1 has 3 Fe (1 at 1.91 and 2 at 2.08 Å) and 1 Mg at 2.12 Å. O2 has 2 Fe at 1.91 and 1.99 Å and 2 Mg at 2.09 Å. The shortest Fe–Fe distance is 2.99 Å, Mg–Fe 2.99 Å and Mg–Mg 3.02 Å.", "Formation energy: −1.585 eV per atom, from hcp Mg (space group P6_3/mmc), ferromagnetic bcc Fe (space group Im-3m) and O₂ molecules.", "Magnetism: ferrimagnetic, with a net moment of 0.01 μB per formula unit (μ₀M = 0.002 T). Spins are parallel out to 2.99 Å, and opposed in all of the Fe1–Fe2 pairs at 3.46 Å and in all at 3.54 Å. The moments within atomic spheres, whose radii are about 0.4 of each atom's shortest bond and so grow with it, are Fe1 −3.55, Fe2 3.40, O1 −0.04, O2 0.04 μB.", "This is the lowest state found from 27 collinear starts. On one structure close to the final one, rougher runs with fewer k-points give the states these energies in meV per Fe, by the share of pairs that are opposed: this order (none of Fe1–Fe1 at 2.99 Å, all of Fe1–Fe2 at 3.46 Å, all at 3.54 Å and none of Fe2–Fe2 at 3.64 Å), −424; half of Fe1–Fe1 at 2.99 Å, 3/4 of Fe1–Fe2 at 3.46 Å, 3/4 at 3.54 Å and none of Fe2–Fe2 at 3.64 Å, −346; none of Fe1–Fe1 at 2.99 Å, none of Fe1–Fe2 at 3.46 Å, all at 3.54 Å and all of Fe2–Fe2 at 3.64 Å, −277; all of Fe1–Fe1 at 2.99 Å, half of Fe1–Fe2 at 3.46 Å, half at 3.54 Å and none of Fe2–Fe2 at 3.64 Å, −254; parallel, 0. With each relaxed and with the full k-points, this state lies 272 meV per Fe below parallel spins. The list leaves out further states, from −244 up.", "Band gap (revPBE): none, as the valence and conduction bands overlap, by at least 0.09 eV. The density of states at the Fermi level, averaged over about 0.1 eV, is 0.05 per eV per atom. Its spin polarisation is 7%, in favour of the spin of the positive moments. It is on the verge of being a half-metal, and isn't counted as one: the spin of the positive moments has a gap of 0.35 eV, with the Fermi level within 0.05 eV of its upper edge."]}, "run_times": {"this_calculation": ["The learned potential PET-OMat, first guess at the structure, which DFT may not use (14 atoms): 10 s on 4 vCPUs (AMD EPYC).", "revPBE single point, 25 runs: from 7 s (14 atoms, 5×5×5 k-mesh, light settings) to 29 s (28 atoms, 64 k-points, spin-polarised, light settings) on 4 vCPUs, summing to 6.4 min.", "revPBE single point, 9 runs (spin-polarised): from 6 s to 24 s (both of those: 28 atoms, 64 k-points, light settings) on 16 vCPUs, summing to 1.9 min.", "revPBE relaxation, 8 runs (spin-polarised): from 14 s (14 atoms, 300 k-points, 6 steps) to 78 s (28 atoms, 160 k-points, 8 steps) on 16 vCPUs, summing to 4.6 min.", "revPBE single point with band energies, 4 runs (14 atoms, 576 k-points, spin-polarised): from 13 s (bands at 4 k-points) to 46 s (bands at 378 k-points) on 16 vCPUs (Intel Xeon), summing to 1.7 min.", "Together these used 2.6 vCPU-hours."]}}